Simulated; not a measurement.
{"material": "amorphous SiO₂/largely crystalline HfO₂ with an oxide layer of 50% V and 50% Y, at 3.6×10¹⁴ cations/cm²", "family": "thinner and thicker dipole layers between amorphous silica and largely crystalline hafnia", "design": {"dopant": "V", "codopant": "Y", "share": 50, "cations": 4}, "added_cations_1e14_per_cm2": {"V": 1.81, "Y": 1.81}, "method": "Learned potentials made this structure. NEP89 quenched the two films, and PET-MAD relaxed them, and then, with every mass set to 25 u, melted the middle of the stack at 5000 K, held it at 3200 K for 4.5 ps, cooled it to 1400 K in 9 ps and then to 100 K, and relaxed it. r²SCAN at 500 eV (PAW, Γ point, dipole correction) then relaxed it for up to 12 steps, towards 0.12 eV/Å. Atoms tagged 0 stayed where the potentials put them, and those tagged 2 moved as one body. The undoped stacks' and crystalline oxides' values were calculated beforehand in the DFT code, with the same PAW files. A threshold shift is the vacuum step of a blank, which is the same stack with a layer of HfO₂, less this stack's. The blank's layer has as many cations as this one. What HSE06 adds to the blank is taken from a blank with eight. No cell was tested for whether bonds still join the silica to the hafnia.", "check_against_measurements": "At this dose the method failed its check. With La, Al and Y, mean shifts from the blank were 0.165 V off, where predicting no shift gives 0.166, though the three came out in the measured order. From the stack with no layer, which wasn't the check's zero, they were 0.05 V off. The measured values were interpolated or scaled from other doses, and the other elements and quantities are unchecked at this one. No measured shift was compared for V. Measured with Y alone, in other stacks: −0.14 V for 0.1 nm of its oxide, and −0.22 V for 0.7 nm (Zheng et al., IEEE Transactions on Electron Devices, 2022).", "limits": "There is no silicon channel, gate metal or fixed charge, and the layer was put at the interface by hand. The potentials have no explicit long-range electrostatics. PET-MAD's energies favour large dipoles more than r²SCAN's do, so it probably exaggerates differences between layers. The slab's free faces can set its gap. The melt's height is fixed by an assumed volume for each oxide, which the added thickness mostly repeats.", "note": "This is one small glass. Its step scatters from glass to glass by 0.6 to 1.2 V, depending on the layer, so only the mean of many is a prediction. A state's shares are as the DFT code divides it among the atoms, and another division would give other shares.", "zero_of_the_shifts": "The blank only adds HfO₂ to HfO₂, which should shift nothing, yet its vacuum step lies 0.21 ± 0.05 V from that of the stack with no layer, for an unknown cause. So the zero of these shifts is unsure by about that much, and those from the blank were mostly more negative than the measured ones. This layer's mean shift is negative from the blank and positive from the stack with no layer, so the calculation doesn't show which way it moves a threshold.", "threshold_shift_of_all_cells_V": {"mean": -0.202, "standard_error": 0.075, "cells": 128, "mean_from_the_stack_with_no_layer": 0.011}, "r2SCAN": {"vacuum_step_hafnia_less_silica_eV": -1.562, "slab_gap_eV": 2.051, "highest_filled_state_shares": {"Si": 0.02, "O": 0.95, "Hf": 0.02, "Y": 0.01, "V": 0.0}, "lowest_empty_state_shares": {"Si": 0.01, "O": 0.29, "Hf": 0.02, "Y": 0.0, "V": 0.68}, "threshold_shift_V": 0.495, "largest_force_left_eV_per_angstrom": 1.026, "dopants": {"V": {"effective_coordination_number": 3.85, "oxygen_bond_angstrom": 1.716, "share_of_its_oxygens_on_Si": 0.62, "share_of_its_oxygens_on_Hf": 0.25}, "Y": {"effective_coordination_number": 5.03, "oxygen_bond_angstrom": 2.286, "share_of_its_oxygens_on_Si": 0.5, "share_of_its_oxygens_on_Hf": 0.67}}, "Si_O_Si_bridges": 39, "oxygens_on_one_Si": 18, "O_O_bonds": 0}, "structure_from_the_learned_potentials": {"cell_angstrom": [10.5, 10.5, 28.0], "elements": "Si Si Si O O Si O Si O O O O O Si O Si O Si O O O Si O O Si O O O O O Si Si Si O Si Si O Si O O O O Si O Si O O O O O Si Si O O O Si Si O O O Si O O Si O O O O O O O O Hf O O O Hf O O O O O O O O O O O Hf Hf O O O O Hf O Hf Hf Hf Hf Hf O O O O Hf O Hf O Hf Hf O O O O Hf O O Hf O Hf Hf Hf O O Hf Hf O Hf Hf O O O O Hf O O O O O O O O O O Y O V Y O O O O V O O", "tags": "100000100111101010100010000011111100110000011010001111111110111101101000122212212212222111111221112121211212122211211122211221112212212111221221111111111111", "positions_angstrom": [[3.198, 5.164, 11.572], [4.351, 6.326, 8.98], [2.448, 8.462, 8.131], [2.838, 4.144, 6.291], [7.627, 9.33, 5.433], [5.653, 1.527, 7.88], [5.182, 0.735, 9.187], [7.677, 0.293, 6.127], [6.146, 0.677, 6.561], [8.234, 3.421, 14.991], [9.569, 5.742, 14.757], [3.784, 6.28, 10.493], [6.107, 9.797, 12.737], [7.079, 5.138, 6.233], [8.727, 7.178, 12.583], [1.261, 4.443, 6.54], [2.211, 5.795, 12.687], [0.442, 7.311, 6.481], [4.58, 9.14, 10.703], [1.574, 8.473, 6.747], [0.241, 3.421, 5.739], [9.214, 2.897, 6.056], [10.217, 3.562, 10.352], [8.537, 1.519, 5.397], [8.112, 7.9, 6.063], [5.745, 7.101, 8.821], [7.882, 7.853, 7.684], [10.353, 6.924, 7.932], [2.318, 4.142, 10.568], [0.528, 7.842, 13.406], [0.232, 7.358, 9.498], [9.886, 8.28, 12.24], [8.313, 6.743, 15.102], [0.531, 5.97, 10.225], [7.291, 6.694, 8.673], [4.309, 4.074, 6.969], [6.573, 1.711, 13.798], [5.956, 0.188, 14.076], [3.362, 9.729, 8.479], [4.557, 2.524, 7.282], [8.149, 4.062, 5.672], [8.451, 0.153, 7.545], [8.473, 1.536, 8.414], [9.915, 8.212, 10.625], [4.013, 10.361, 9.819], [7.405, 5.312, 7.825], [1.474, 8.375, 9.396], [3.285, 7.091, 8.045], [7.002, 2.208, 8.483], [9.685, 7.836, 5.629], [5.101, 8.659, 12.139], [9.843, 2.148, 11.015], [7.879, 6.509, 10.162], [3.834, 3.812, 15.029], [2.221, 1.681, 15.353], [3.114, 9.747, 14.007], [2.161, 1.244, 12.001], [9.008, 1.293, 9.927], [4.343, 0.285, 14.433], [4.376, 4.826, 8.404], [2.461, 2.993, 14.48], [4.487, 4.528, 12.299], [5.878, 7.257, 11.957], [0.934, 4.469, 9.786], [0.984, 4.418, 8.16], [3.153, 0.822, 10.797], [3.873, 8.552, 13.204], [9.368, 2.627, 7.654], [2.143, 9.296, 15.199], [7.318, 6.586, 5.499], [1.026, 5.926, 5.903], [5.529, 4.662, 6.044], [3.695, 7.597, 17.031], [3.746, 6.204, 20.781], [6.233, 0.958, 22.54], [3.746, 9.704, 20.783], [1.08, 6.376, 18.5], [6.276, 6.205, 20.583], [1.029, 6.2, 20.604], [2.68, 3.166, 17.748], [6.232, 4.456, 22.537], [3.434, 0.95, 22.601], [10.174, 0.917, 19.03], [8.673, 7.952, 22.603], [0.988, 4.451, 22.56], [6.233, 7.961, 22.533], [9.003, 2.697, 20.789], [9.139, 0.813, 14.846], [5.904, 9.687, 18.488], [4.019, 4.422, 17.114], [0.032, 4.515, 18.87], [4.504, 9.514, 17.046], [6.964, 6.322, 14.282], [6.275, 9.711, 20.579], [2.285, 6.201, 22.184], [5.151, 7.781, 18.897], [0.747, 9.726, 18.456], [8.248, 9.918, 16.568], [10.12, 0.949, 21.084], [9.444, 4.562, 16.693], [7.526, 9.702, 22.168], [5.295, 6.124, 16.782], [1.03, 9.702, 20.603], [9.028, 2.348, 12.438], [5.35, 2.783, 16.876], [2.285, 2.7, 22.183], [2.865, 6.639, 15.491], [10.118, 4.449, 21.086], [7.367, 0.782, 17.827], [7.526, 6.202, 22.17], [2.285, 9.702, 22.184], [9.002, 9.7, 20.787], [9.662, 9.765, 12.796], [2.097, 8.243, 18.02], [6.278, 2.7, 20.581], [0.883, 2.503, 18.408], [7.27, 4.764, 12.163], [8.04, 6.261, 16.69], [7.526, 2.698, 22.17], [3.433, 7.951, 22.6], [4.864, 4.454, 21.064], [6.538, 2.609, 18.435], [6.611, 6.12, 18.256], [1.03, 2.696, 20.601], [3.748, 2.703, 20.785], [0.139, 9.561, 14.582], [1.275, 6.023, 14.445], [10.281, 7.915, 19.002], [4.863, 7.955, 21.062], [4.866, 0.954, 21.064], [3.004, 5.899, 18.109], [0.989, 7.953, 22.561], [8.672, 4.448, 22.601], [10.205, 2.782, 16.885], [10.119, 7.952, 21.086], [1.248, 4.047, 14.583], [7.759, 4.232, 18.079], [7.433, 8.589, 17.778], [0.99, 0.953, 22.561], [8.676, 0.948, 22.602], [2.007, 10.445, 13.016], [9.003, 6.201, 20.791], [3.432, 4.453, 22.599], [5.292, 4.48, 18.855], [2.657, 2.479, 12.907], [5.766, 4.43, 13.909], [10.296, 9.833, 16.638], [7.383, 6.364, 11.876], [3.666, 1.134, 16.856], [0.508, 5.867, 16.689], [8.876, 8.325, 15.156], [0.706, 1.397, 11.371], [2.045, 0.706, 18.179], [8.347, 2.068, 14.023], [6.7, 10.102, 15.338], [5.049, 1.033, 18.95]]}, "structure_after_r2SCAN": {"cell_angstrom": [10.5, 10.5, 28.0], "elements": "Si Si Si O O Si O Si O O O O O Si O Si O Si O O O Si O O Si O O O O O Si Si Si O Si Si O Si O O O O Si O Si O O O O O Si Si O O O Si Si O O O Si O O Si O O O O O O O O Hf O O O Hf O O O O O O O O O O O Hf Hf O O O O Hf O Hf Hf Hf Hf Hf O O O O Hf O Hf O Hf Hf O O O O Hf O O Hf O Hf Hf Hf O O Hf Hf O Hf Hf O O O O Hf O O O O O O O O O O Y O V Y O O O O V O O", "tags": "100000100111101010100010000011111100110000011010001111111110111101101000122212212212222111111221112121211212122211211122211221112212212111221221111111111111", "positions_angstrom": [[3.147, 5.084, 11.499], [4.351, 6.326, 8.98], [2.448, 8.462, 8.131], [2.838, 4.144, 6.291], [7.627, 9.33, 5.433], [5.653, 1.527, 7.88], [5.344, 0.574, 9.131], [7.677, 0.293, 6.127], [6.146, 0.677, 6.561], [8.061, 3.202, 14.842], [9.41, 5.443, 14.558], [3.75, 6.252, 10.487], [6.304, 9.463, 12.588], [7.079, 5.138, 6.233], [8.773, 7.003, 12.563], [1.261, 4.443, 6.54], [2.048, 5.617, 12.554], [0.442, 7.311, 6.481], [4.649, 8.991, 10.613], [1.574, 8.473, 6.747], [0.241, 3.421, 5.739], [9.214, 2.897, 6.056], [10.327, 3.427, 10.348], [8.537, 1.519, 5.397], [8.112, 7.9, 6.063], [5.745, 7.101, 8.821], [7.882, 7.853, 7.684], [10.353, 6.924, 7.932], [2.371, 4.055, 10.453], [0.55, 7.806, 13.517], [0.233, 7.324, 9.527], [9.908, 8.185, 12.362], [8.105, 6.345, 14.947], [0.529, 5.906, 10.209], [7.291, 6.694, 8.673], [4.309, 4.074, 6.969], [6.659, 1.498, 13.374], [6.036, 0.02, 13.798], [3.362, 9.729, 8.479], [4.557, 2.524, 7.282], [8.149, 4.062, 5.672], [8.451, 0.153, 7.545], [8.473, 1.536, 8.414], [9.986, 8.148, 10.73], [4.146, 10.253, 9.764], [7.405, 5.312, 7.825], [1.476, 8.345, 9.396], [3.285, 7.091, 8.045], [7.002, 2.208, 8.483], [9.685, 7.836, 5.629], [5.263, 8.382, 11.962], [9.952, 1.992, 10.933], [7.961, 6.434, 10.112], [3.552, 3.199, 14.869], [1.635, 1.166, 14.939], [3.298, 9.45, 13.714], [2.163, 0.976, 11.756], [8.937, 1.253, 9.927], [4.395, 0.173, 13.997], [4.376, 4.826, 8.404], [2.114, 2.614, 14.27], [4.386, 4.431, 12.28], [5.964, 6.968, 11.729], [0.957, 4.419, 9.764], [0.984, 4.418, 8.16], [3.365, 0.814, 10.698], [4.065, 8.205, 13.058], [9.368, 2.627, 7.654], [2.452, 9.22, 15.046], [7.318, 6.586, 5.499], [1.026, 5.926, 5.903], [5.529, 4.662, 6.044], [3.684, 7.017, 16.763], [3.662, 5.543, 20.466], [6.149, 0.297, 22.225], [3.662, 9.043, 20.468], [1.052, 5.771, 18.225], [6.191, 5.544, 20.268], [0.944, 5.539, 20.289], [2.497, 2.47, 17.373], [6.148, 3.795, 22.223], [3.349, 0.289, 22.286], [10.086, 0.247, 18.7], [8.589, 7.291, 22.289], [0.903, 3.79, 22.246], [6.149, 7.3, 22.218], [8.918, 2.036, 20.474], [9.134, 0.7, 14.757], [5.929, 9.108, 18.171], [3.899, 3.714, 16.884], [-0.041, 3.896, 18.582], [4.538, 8.902, 16.719], [6.808, 5.96, 14.03], [6.191, 9.05, 20.264], [2.2, 5.54, 21.869], [5.165, 7.123, 18.537], [0.695, 9.08, 18.147], [8.268, 9.449, 16.21], [10.036, 0.288, 20.769], [9.317, 4.062, 16.463], [7.442, 9.041, 21.853], [5.173, 5.363, 16.384], [0.945, 9.041, 20.288], [9.301, 2.219, 12.427], [5.229, 2.107, 16.564], [2.2, 2.039, 21.868], [2.687, 6.367, 15.211], [10.033, 3.788, 20.771], [7.346, 0.255, 17.666], [7.441, 5.541, 21.856], [2.2, 9.04, 21.869], [8.918, 9.039, 20.472], [9.741, 9.714, 12.855], [2.112, 7.639, 17.818], [6.193, 2.039, 20.266], [0.729, 1.879, 18.104], [7.322, 4.493, 12.014], [7.845, 5.71, 16.489], [7.441, 2.038, 21.855], [3.349, 7.29, 22.285], [4.78, 3.793, 20.75], [6.435, 1.937, 18.131], [6.441, 5.403, 17.983], [0.946, 2.035, 20.287], [3.664, 2.042, 20.47], [0.556, 9.955, 14.431], [1.052, 5.791, 14.272], [10.224, 7.289, 18.678], [4.779, 7.294, 20.747], [4.781, 0.293, 20.749], [2.936, 5.263, 17.77], [0.905, 7.292, 22.246], [8.587, 3.788, 22.287], [10.037, 2.251, 16.616], [10.034, 7.291, 20.771], [0.988, 3.738, 14.375], [7.636, 3.622, 17.826], [7.522, 8.187, 17.51], [0.905, 0.292, 22.246], [8.591, 0.287, 22.288], [2.169, 10.077, 12.679], [8.919, 5.54, 20.477], [3.348, 3.792, 22.284], [5.152, 3.812, 18.582], [2.429, 2.227, 12.712], [5.675, 4.094, 13.825], [10.371, 9.355, 16.236], [7.478, 6.11, 11.826], [3.526, 0.445, 16.474], [0.39, 5.358, 16.448], [8.378, 7.92, 15.019], [0.738, 1.004, 11.039], [1.968, 0.072, 17.857], [8.367, 1.878, 13.852], [6.631, 10.096, 15.194], [4.934, 0.398, 18.626]]}, "run_times": ["melt and quench of 2 cells with the learned potential PET-MAD, 64 runs (156 atoms): 1,928 to 7,287 s each on 4 vCPUs (AMD EPYC, Intel Xeon).", "r²SCAN relaxation, 128 runs (156 atoms): 80 to 894 s each on 16 vCPUs (AMD EPYC, Intel Xeon).", "HSE06 single point, 4 runs (156 atoms): 507 to 569 s each on 16 vCPUs (AMD EPYC)."]}